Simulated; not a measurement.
{"formula": "C18H20N4", "space_group": "P-1", "property": "effective masses", "method": {"name": "r²SCAN+rVV10 without spin–orbit coupling or phonons, as the bare bands' conductivity masses, averaged over each edge's carriers at 300 K", "program": "The DFT code and BoltzTraP2 26.3.1"}, "notes": ["A carrier's mass is the harmonic mean over directions.", "The distance to the next band is the least at one k-point, among the states within 0.1 eV of the edge.", "Values are capped at 50 mₑ. A heavier mass is only rough, and the interpolation's noise can make it far too light.", "Coordinates of k are in the reciprocal axes of the conventional cell.", "The remaining notes are on the crystal's structure and ground state.", "In a crystal of molecules, the gap in r²SCAN+rVV10 was typically 35 to 45% narrower than by G₀W₀ in our tests."], "caution": "Some of these results are doubtful; see the notes after them.", "structure": {"cell": {"a": 5.529, "b": 8.239, "c": 8.733, "alpha": 72.75, "beta": 75.86, "gamma": 85.79}, "sites": [["C", "2i", 0.0149, 0.2945, 0.0117], ["C", "2i", 0.0714, 0.104, 0.2657], ["C", "2i", 0.1404, 0.2516, 0.1373], ["C", "2i", 0.1235, 0.9921, 0.7365], ["C", "2i", 0.1797, 0.809, 0.9795], ["C", "2i", 0.3074, 0.6332, 0.5003], ["C", "2i", 0.3253, 0.7666, 0.1063], ["C", "2i", 0.4476, 0.5972, 0.3396], ["C", "2i", 0.4677, 0.5883, 0.6263], ["H", "2i", 0.0612, 0.4065, 0.9074], ["H", "2i", 0.1683, 0.0635, 0.3646], ["H", "2i", 0.1802, 0.1094, 0.6389], ["H", "2i", 0.134, 0.5594, 0.5503], ["H", "2i", 0.2878, 0.332, 0.1361], ["H", "2i", 0.255, 0.7676, 0.4742], ["H", "2i", 0.365, 0.613, 0.7414], ["H", "2i", 0.3645, 0.332, 0.4186], ["H", "2i", 0.3868, 0.3198, 0.7122], ["H", "2i", 0.4693, 0.8588, 0.0906], ["N", "2i", 0.2497, 0.9504, 0.8548], ["N", "2i", 0.2871, 0.6299, 0.2248]], "relaxed_in": "r²SCAN+rVV10", "starting_structure": "a measured one from the Crystallography Open Database"}, "values": {"electron_mass_mₑ": 2.7, "electron_masses_by_direction_mₑ": {"at 16° from a": 1.3, "at 9° from [10−1]": 5.2, "at 6° from the normal to the ac plane": 7.0}, "electron_density_of_states_mass_mₑ": 3.4, "effective_density_of_conduction_states_at_300_K_per_cm3": 1.5e+20, "conduction_bottom_at": "Γ", "distance_to_the_next_conduction_band_eV": 0.06, "hole_mass_mₑ": 5.0, "hole_masses_by_direction_mₑ": {"at 3° from [110]": 1.8, "at 4° from the normal to the ab plane": 28, "at 22° from [1−10]": "over 50"}, "hole_density_of_states_mass_mₑ": 11, "effective_density_of_valence_states_at_300_K_per_cm3": 9.1e+20, "valence_top_at": "near k = (−0.2, 0.2, 0.01)", "distance_to_the_next_valence_band_eV": 0.12}, "ground_state": {"method": "r²SCAN+rVV10", "program": "dft", "energy_above_hull_meV_per_atom": 184, "magnetic_order": "none"}, "notes_on_the_results": {"notes": ["The valence band comes within 0.02 eV of its top at Γ too.", "Holes, whose edge lies at a point near k = (−0.2, 0.2, 0.01): 1.81 mₑ at 3° from [110], 28.2 at 4° from the normal to the ab plane and 180 at 22° from [1−10], with a harmonic mean of 5.05. Their band comes within 0.02 eV of that edge at Γ, where the gap counts as direct. Their density-of-states mass, with all bands and valleys, is 11.0 mₑ. At the edge's own wavevector, the next band lies 0.25 eV lower. Among the states within 0.1 eV of the edge, that vertical distance falls to about 0.12 eV.", "HSE06 puts the valence top at zone-boundary point k = (0.5, 0, 0), so the holes' masses may differ from these.", "The remaining notes are on the crystal's structure and ground state.", "Its volume ends 7% smaller than in the measured structure from which it began. The calculation leaves out thermal and zero-point expansion."], "on_the_method": {"known_error": "We have no test on crystals of molecules or on bands as narrow as its holes', whose masses depend strongly on the functional, and whose real carriers often hop as small polarons."}}, "run_times": {"this_property": ["r²SCAN+rVV10 single point with band energies, 6 runs (42 atoms, 36 k-points): from 7 s (bands at 1 k-point) to 22 s (bands at 320 k-points) on 16 vCPUs (AMD EPYC), summing to 96 s.", "BoltzTraP2, band interpolation and Boltzmann transport (42 atoms, 6 bands, 605 irreducible k-points): 8 s on 4 vCPUs (AMD EPYC).", "Together these used 26 vCPU-minutes."]}}